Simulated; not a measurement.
{"formula": "YCu2B2C", "space_group": "I4/mmm", "property": "orbital make-up of the electronic states", "method": {"name": "r²SCAN, with Löwdin's projections of the states", "program": "our DFT code", "known_error": "In our tests on 61 crystals, our DFT code and VASP agreed within 0.05 eV on a centre and 1 point on a share nine times in ten, but another choice of orbitals often changes a share by 10 to 60% of itself, and typically moves a centre by 0.1 eV, or by 0.3 for an early metal's d and 0.7 for a metal's p."}, "notes": ["Our DFT code projects the states on free atoms' orbitals, made orthogonal by Löwdin's method, and our own script averages over energy, so counts and shares are approximate.", "A shell's centre is the mean energy of the middle 80% of its filled states, over all its element's atoms, and its marks are the means around their 10% and 90% points. Its count includes its share of the bonds, so a formally empty shell has one too.", "Energies are from the Fermi level, and states are counted down to −12 eV, or −17 for Y 4d, B 2p and C 2p. A shell may have gaps between its marks, so its centre is a mean and needn't be a level. Weight in a distant band can pull a mark far out, and the centre too.", "Densities of states are of both spins, and are converged to about 5%, except beside narrow peaks and in dips. Those at the Fermi level are averaged over about 0.1 eV, so beside a steep edge they take in its tail.", "The rest of the states lies in shells that aren't named, such as most elements' outer s, or in no orbital, as between the atoms. Most metals' empty p shells aren't projected on, so their neighbours' counts and shares take in part of that weight.", "The d shell of Y is wide enough to take in part of the neighbours' states, so its weight in the filled states and at the Fermi level can be too high."], "values": {"filled_shells": {"Y 4d": {"electrons_per_atom": 1.9, "centre_eV": -3.71, "lower_mark_eV": -11.1, "upper_mark_eV": -0.5}, "Cu 3d": {"electrons_per_atom": 9.6, "centre_eV": -3.57, "lower_mark_eV": -5.1, "upper_mark_eV": -2.3}, "B 2p": {"electrons_per_atom": 2.7, "centre_eV": -4.45, "lower_mark_eV": -8.9, "upper_mark_eV": -0.8}, "C 2p": {"electrons_per_atom": 3.3, "centre_eV": -5.32, "lower_mark_eV": -9.7, "upper_mark_eV": -2.3}}, "states_at_the_fermi_level_per_eV_per_atom": 0.21, "mean_states_per_eV_per_atom_in_ranges_from_the_fermi_level": {"−1.5 to 0 eV": 0.33, "−0.3 to 0 eV": 0.21, "0 to 0.3 eV": 0.21, "0 to 1.5 eV": 0.2}, "shares_at_the_fermi_level_percent": {"B 2p": 36, "Y 4d": 32, "Cu 3d": 16, "C 2p": 5, "the rest": 10}, "states_at_the_fermi_level_per_eV_per_atom_of_its_element": {"Y 4d": 0.4, "Cu 3d": 0.1, "B 2p": 0.23, "C 2p": 0.062}}, "structure": {"cell": {"a": 3.534, "c": 10.97}, "sites": [["Y", "2a", 0, 0, 0], ["Cu", "4d", 0, 0.5, 0.25], ["B", "4e", 0, 0, 0.3672], ["C", "2b", 0, 0, 0.5]], "relaxed_in": "r²SCAN", "starting_structure": "a calculated one from the Alexandria database"}, "ground_state": {"method": "r²SCAN", "program": "our DFT code", "energy_above_hull_meV_per_atom": 51, "magnetic_order": "none"}, "notes_on_the_results": {"notes": ["Within 1.5 eV of the Fermi level the density of states, per eV and atom and averaged over about 0.1 eV, is highest (0.51) at −0.95 eV. It stays above half of that from −1.68 to −0.33 eV, which reaches beyond those 1.5 eV. Within 1.5 eV of the Fermi level it is lowest (0.17) at +0.80 eV."]}, "run_times": {"this_property": ["Our DFT code, r²SCAN single point with density of states (6 atoms, 11×11×11 k-mesh, 20×20×20 k-mesh for the density of states): 10 s on 16 vCPUs (AMD EPYC)."]}}